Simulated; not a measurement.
{"formula": "InAl3P4", "space_group": "P-43m", "property": "a dopant's or impurity's charge states, levels and formation energy", "of": {"defect": "Mg on In's site"}, "series": ["Guests on In's site in InAl3P4 (P-43m)", "Mg on In's site in different crystals"], "results": {"r²SCAN": {"method": {"name": "r²SCAN supercell at one k-point, searched from several starting structures in PBEsol, corrected for its size, and set against HSE06's band edges, with the energies of the states that are stable or nearly so from a larger supercell of 96 atoms", "program": "VASP 6.6.1 for the supercells and the alignment of the band edges, and our DFT code for the host's permittivities, gap in HSE06 and competing phases, with our own scripts for the search, the relaxations and the size correction", "known_error": "As it's run here, 23 levels of single acceptors were 0.20 eV from measured ones on average, or 48% of their mean depth, and mostly too deep. It gave no value for 1 more, which may be the harder ones. The tests of the method as it's run here weren't blind: the calculation, and our rules for which values count, were refined after results on those cases had been seen, though nothing was fitted to them. With earlier builds and no larger supercell, a blind test missed our pass mark on 15 acceptors, whose depths were 0.20 eV from measured ones on average (75% of the mean depth), and mostly too large. Formation energies were checked only for 8 interstitial 3d metals in Si, and were 0.43 eV (16%) from measured ones on average, and mostly too low.", "formation_energies": "They are VASP's, all raised by 0.01 eV, which is our DFT code's difference from it on single points at a charge of −1, each with its own elements. That is because VASP's PAW files here are lighter."}, "values": {"host_band_gap_in_HSE06_eV": 2.4, "stable_charges": [0, -1], "transition_levels": [{"charges": "0/-1", "rests_on": "a hydrogen-like model with r²SCAN's band mass", "above_valence_band_eV": 0.14, "below_conduction_band_eV": 2.26, "kind": "shallow acceptor"}], "formation_energy_with_fermi_level_at_valence_band_top_eV": {"+1": 2.38, "0": 1.61, "-1": 1.75}, "formation_energy_with_fermi_level_in_mid_gap_eV": 0.55, "growth_for_these_energies": {"favours_the_defect": "most", "chemical_potentials_from_elements_at_0_K_eV": {"Mg": -1.25, "In": -0.57}, "in_equilibrium_with": ["the phases into which the crystal would decompose, in its place", "solid InP from the Materials Project", "solid MgP₄ from the Materials Project", "solid Mg₃P₂ from the Materials Project"]}}, "bader_charges": {"method": "Bader's partition of r²SCAN's density in our DFT code, on VASP's structures and spins, in units of e. They are usually much smaller than formal charges.", "by_the_cell's_charge": {"−1": {"guest": 1.61, "atom_that_it_replaces": 0.95, "nearest_neighbours": [{"element": "P", "count": 4, "mean_charge": -2.21, "in_the_perfect_crystal": -1.89}]}}}, "second_code": {"method": "Our DFT code repeated the stable states in r²SCAN as single points on VASP's structures and spins, with its own PAW files and its own energies of the elements. It then searched each for a lower electronic state, with the spin free and the atoms held. The structures, the band edges, any change in a larger supercell and any hydrogen-like estimate are taken from the first calculation, so those aren't checked.", "formation_energy_from_the_elements_in_mid_gap": {"VASP_eV": -0.14, "dft_eV": -0.13, "difference_as_percent": 7.6}, "search_by_charge": {"−1": "It found no state more than 0.05 eV lower."}}}, "HSE06": {"method": {"name": "HSE06 supercell at one k-point, with the atoms relaxed from where r²SCAN left them after a search in PBEsol, and corrected for its size, with r²SCAN's changes of energy in a larger supercell of 96 atoms", "program": "Our DFT code, after the semilocal runs in VASP 6.6.1, with our own scripts for the search, the relaxations and the size correction", "known_error": "As it's run here, 22 levels of single acceptors were 0.12 eV from measured ones on average, or 29% of their mean depth. It gave no value for 2 more, which may be the harder ones. The tests of the method as it's run here weren't blind: the calculation, and our rules for which values count, were refined after results on those cases had been seen, though nothing was fitted to them."}, "values": {"host_band_gap_eV": 2.4, "stable_charges": [0, -1], "transition_levels": [{"charges": "0/-1", "rests_on": "a hydrogen-like model with r²SCAN's band mass", "above_valence_band_eV": 0.14, "below_conduction_band_eV": 2.26, "kind": "shallow acceptor"}]}}, "DD-RSH-CAM": {"method": {"name": "DD-RSH-CAM supercell at one k-point, with the atoms relaxed from where r²SCAN left them after a search in PBEsol, and corrected for its size, with r²SCAN's changes of energy in a larger supercell of 96 atoms", "program": "Our DFT code, after the semilocal runs in VASP 6.6.1, with our own scripts for the search, the relaxations and the size correction", "known_error": "As it's run here, 20 levels of single acceptors were 0.53 eV from measured ones on average, or 122% of their mean depth, and mostly too deep. We count that as a miss. It gave no value for 4 more, which may be the harder ones. The tests of the method as it's run here weren't blind: the calculation, and our rules for which values count, were refined after results on those cases had been seen, though nothing was fitted to them."}, "values": {"stable_charges": null, "transition_levels": null}}}, "agreement": "The functionals r²SCAN and HSE06 agree that this defect can turn negative (an acceptor level), and that it is stable at a charge of 0 and −1. A level counts here however deep it is, and needn't dope the crystal. The defect has no settled list of charges in DD-RSH-CAM. The one level that can be compared is (0/−1): r²SCAN and HSE06 make it shallow by the same hydrogen-like model, and differ by under 1% of the gap. Levels that aren't settled in DD-RSH-CAM are left out of this comparison, and may differ more. These results aren't independent: the hybrids start from r²SCAN's structures and spins, or from each other's, and try no other charge, and r²SCAN takes HSE06's band edges.", "formation_energy_from_the_elements_in_mid_gap": {"about": "The guest comes from its element at 0 K, and any atom that it replaces returns to its own, so no compound limits their chemical potentials. The Fermi level is in the middle of HSE06's gap, and each method has its own lowest charge there. The elements have r²SCAN's structures and magnetic orders in each method, but for weak moments and moves worth under 0.05 eV, and any change that r²SCAN found in a larger supercell is added in each. Unless it's noted otherwise, the r²SCAN and rev-vdW-DF2 values are VASP's, shifted by our DFT code's difference from it on single points in r²SCAN. The HSE06 value comes from the same code and supercells as its levels, with no dispersion forces. The rev-vdW-DF2 value comes from single points in VASP on r²SCAN's structures and spins, at each charge within 0.5 eV of the lowest in r²SCAN. HSE06's and rev-vdW-DF2's formation energies haven't been checked against measurements.", "r²SCAN": {"program": "VASP, shifted towards our DFT code", "charge": -1, "energy_eV": -0.13}, "HSE06": {"program": "our DFT code", "charge": -1, "energy_eV": -0.13, "by_charge_with_fermi_level_at_valence_band_top_eV": {"−1": 1.07}}, "rev-vdW-DF2": {"program": "VASP, shifted towards our DFT code", "charge": -1, "energy_eV": -0.37}, "agreement": {"on_the_sign": "they agree", "spread_eV": 0.24, "spread_as_percent_of_the_mean_size": 114}}, "explaining_quantities": {"about": "These are for the first supercell, and the charges that came out stable, except those whose energy is only an estimate. Each functional relaxes from the last one's structure, and stops once it's predicted to gain under 8 meV more (16 in r²SCAN, after its first step), so distances may be a few hundredths of an Å off its own minimum, or still the last one's. One k-point can split bonds that should be equal, by as much as 6% for a soft centre in a narrow gap, and so a splitting of that size doesn't show a real distortion. A guest's move off its site may be false too. Orbitals are Kohn–Sham ones at the supercell's one k-point, which misses the band edges, and count from that functional's own valence-band top with no correction for the cell's charge, so they aren't transition levels. The nearest atoms needn't all be bonded.", "host_band_edges_on_r²SCAN's_structure_with_the_mean_potentials_aligned": {"r²SCAN": {"valence_band_top_eV": 0.0, "conduction_band_bottom_eV": 2.06}, "HSE06": {"valence_band_top_eV": -0.28, "conduction_band_bottom_eV": 2.12}}, "host_static_permittivity_in_r²SCAN_principal_values": [10.2, 10.2, 10.2], "r²SCAN": {"moments_and_shares": "within VASP's atomic spheres", "nearest_atoms_of_the_replaced_atom_Å": {"P": [2.52, 2.52, 2.52, 2.52]}, "by_charge": {"-1": {"no_atom_moved_in_this_functional": true, "nearest_atoms_Å": {"P": [2.47, 2.47, 2.47, 2.47]}, "guest_off_its_site_Å": 0.0, "largest_move_of_a_host_atom_Å": 0.05, "the_cell's_moment_μB": 0, "highest_filled_orbital": {"eV": -0.23, "percent_on_the_guest": 3}, "lowest_empty_orbital": {"eV": 2.52, "percent_on_the_guest": 0}}}}, "HSE06": {"moments_and_shares": "Hirshfeld's and Voronoi's, in our DFT code", "nearest_atoms_of_the_replaced_atom_Å": {"P": [2.52, 2.52, 2.52, 2.52]}, "by_charge": {"-1": {"nearest_atoms_Å": {"P": [2.49, 2.49, 2.49, 2.49]}, "guest_off_its_site_Å": 0.0, "largest_move_of_a_host_atom_Å": 0.04, "the_cell's_moment_μB": 0, "highest_filled_orbital": {"eV": -0.27, "percent_on_the_guest": 5}, "lowest_empty_orbital": {"eV": 2.89, "percent_on_the_guest": 1}}}}, "DD-RSH-CAM": {"moments_and_shares": "Hirshfeld's and Voronoi's, in our DFT code", "nearest_atoms_of_the_replaced_atom_Å": {"P": [2.52, 2.52, 2.52, 2.52]}, "by_charge": {"0": {"is_settled": false, "nearest_atoms_Å": {"P": [2.47, 2.47, 2.54, 2.56]}, "guest_off_its_site_Å": 0.02, "largest_move_of_a_host_atom_Å": 0.05, "the_cell's_moment_μB": 1, "moment_on_the_guest_μB": 0.05, "highest_filled_orbital": {"eV": -0.26, "percent_on_the_guest": 8}, "lowest_empty_orbital": {"eV": 0.37, "percent_on_the_guest": 7}}, "-1": {"is_settled": false, "nearest_atoms_Å": {"P": [2.49, 2.49, 2.49, 2.49]}, "guest_off_its_site_Å": 0.0, "largest_move_of_a_host_atom_Å": 0.04, "the_cell's_moment_μB": 0, "highest_filled_orbital": {"eV": -0.27, "percent_on_the_guest": 5}, "lowest_empty_orbital": {"eV": 3.05, "percent_on_the_guest": 1}}}}}, "structure": {"host": {"relaxed_in": "r²SCAN", "relaxed_by": "our DFT code", "cell": {"a": 5.579}, "sites": [["In", "1a", 0, 0, 0], ["Al", "3c", 0, 0.5, 0.5], ["P", "4e", 0.261, 0.261, 0.261]], "starting_structure": "an ordered model of a disordered alloy, made by putting other elements into a structure from the Materials Project or the Crystallography Open Database and relaxing it with the learned potential PET-OMat"}, "defect_in_r²SCAN": {"supercell_vectors_Å": [[-5.579, -5.579, 5.579], [-5.579, 5.579, 5.579], [-5.579, 0.0, -11.159]], "the_16_nearest_atoms_from_the_guest_by_charge_Å": {"-1": [["P", 1.42, -1.43, -1.42], ["P", -1.42, -1.44, 1.42], ["P", -1.42, 1.43, -1.43], ["P", 1.43, 1.43, 1.43], ["Al", -2.76, 2.77, -0.02], ["Al", 0.02, 2.77, 2.77], ["Al", -2.77, -0.03, 2.77], ["Al", -0.01, 2.77, -2.77], ["Al", -2.77, 0.02, -2.77], ["Al", 2.77, 2.77, 0.02], ["Al", 2.77, 0.02, 2.77], ["Al", 2.77, -0.03, -2.77], ["Al", -2.77, -2.78, 0.03], ["Al", 2.77, -2.78, -0.03], ["Al", 0.03, -2.78, -2.77], ["Al", -0.03, -2.78, 2.77]]}}}, "notes": {"on all the methods": ["Charges from +1 to −1 were calculated, in a supercell of 48 atoms whose images lie 9.7 Å apart. There, at one mean-value k-point, away from Γ, VASP relaxed 15 defect structures with PBEsol, and then, with r²SCAN, the best at each charge that the defect held. A relaxation stops, often at its first step in the second functional, once it is predicted to gain under 4 meV more in the first or 8 meV in the second (16 after its first step), and that gain is counted. One that runs out of steps may have up to 50 meV left. The size correction (after Kumagai and Oba) uses a static permittivity of 10.2. Of the structures in PBEsol, 4 began from random distortions, at a charge of −1. Where PBEsol left other forms near the best there, the lowest few were relaxed in r²SCAN too. Last, one in PBEsol began from the best structure of a nearby charge. That stage found no clearly lower state that is counted.", "Every value leaves out spin–orbit coupling, which in r²SCAN narrows the host's gap by 0.04 eV (2%).", "The host was relaxed with its symmetry kept. On a coarser k-mesh that both codes took, VASP's gap with the supercell's PAW files differs from our DFT code's in HSE06 by +0.001 eV (+0.1%), and in DD-RSH-CAM by +0.004 eV (+0.1%).", "DD-RSH-CAM's share of exact exchange comes from the electronic permittivity in r²SCAN, and wasn't made self-consistent. Fitted to the screening in the random-phase approximation on r²SCAN's bands, its inverse range is 1.23 Å⁻¹.", "The search can still miss a lower structure. In 91 settled defects of a random sample, twelve further random starting structures at each charge that they held lowered the least energy at some Fermi level by over 0.1 eV in 11, in r²SCAN's first supercell. The median of those falls was 0.4 eV (17% of the gap), and the largest 1.9 eV. Counting unstable charges too, 27 of 424 states fell by over 0.1 eV. This record's values include no such further random structures.", "To scale any error here, 0.1 eV is 4.2% of this crystal's gap in HSE06. The tests and other runs of ours that the methods' notes cite mostly used earlier builds of the programs."], "on r²SCAN": ["Aligned by the mean electrostatic potential, HSE06's valence-band top lies 0.28 eV below r²SCAN's, and its conduction-band bottom 0.06 eV above r²SCAN's, whose gap is 2.06 eV with the supercell's settings. Unless it is said below, a deep level stays put while those edges move, so its depth changes by that edge's shift.", "With r²SCAN, VASP also relaxed the states that are stable or nearly so in a larger supercell, of 96 atoms whose images lie 13.7 Å apart, and corrected them likewise. That changed their energies by 0.00 eV at −1. The results include those changes, while the structures are the first cell's. Any other charge takes the change of the nearest one that was repeated. Counting from the valence-band top, the first cell alone gave (0/−1) shallow, about 0.14 eV from the valence-band top by a hydrogen-like model.", "The level (0/−1) is shallow: no deeper state of its hole was found by a search that began in PBEsol, and a hydrogen-like model with a calculated band mass of 1.1 free-electron masses binds it by roughly 0.14 eV. No positive state was found to be stable in the gap (though the crossing (+1/−1) lies only 0.31 eV inside the valence band).", "At a charge of −1, it has 4 P at 2.47 Å, where In had 4 P at 2.52 Å.", "At a charge of +1 it or the atoms near it can rearrange, but the best such structure that was found misses being stable by 0.77 eV where it comes nearest: it has 4 P at 2.40 to 2.53 Å, where In had 4 P at 2.52 Å, and lies 0.4 Å off the site, and 2 P atoms have moved 0.9 to 1.0 Å off their sites, and two P have formed a bond of 2.35 Å.", "These energies put the crystal 12 meV per atom above its competing phases of other formulas, which is within the functional's error, so it is taken as level with them, which narrows the chemical potentials' range or fixes them.", "With the Fermi level less than 0.66 eV below the conduction-band bottom its energy is below zero, so it would form until it had pushed the Fermi level back.", "HSE06 often makes so wide a gap too narrow, by a few tenths of an eV or, in the widest, by over 2 eV, so levels may lie further from one edge or both than is given, and one just inside the true gap may be missed. The edges' error also passes into the formation energies of charged states, and of those with a shallow or localised carrier.", "The chemical potentials rest on energies at 0 K in r²SCAN, by our DFT code, of the elements, the host and any competing phases, each relaxed within its symmetry and searched for lower magnetic states in small cells. Those phases were picked from lists of known and predicted crystals by earlier calculations and learned potentials' estimates, so one may have been missed. Unmeasured cells that seem to be only the host with a little of the guest weren't counted.", "Only the nearest neighbours are listed, so longer bonds may be left out."], "on HSE06": ["Our DFT code then relaxed the perfect cell and three of the defect's structures in HSE06, on the same lattice. The perfect cell's atoms moved by up to 0.01 Å, which gained 0.00 eV, and the defect's structures were given the same moves beforehand. The valence-band top and the gap of 2.40 eV are HSE06's by our DFT code for the crystal's own cell, whose atoms were relaxed likewise, but on a k-mesh and with its symmetry kept. That hardly changed the gap.", "At each structure's end our DFT code searched for a lower electronic state, with the net spin free. The atoms were held in that search, so it can miss a state that is lower only once they have moved. For the states that count it found none more than 0.03 eV lower.", "With r²SCAN, VASP also relaxed the states that are stable or nearly so in a larger supercell, of 96 atoms whose images lie 13.7 Å apart, and corrected them likewise. That changed their energies by 0.00 eV at −1. HSE06 wasn't run in that cell, and its energies at those charges are given the same changes. Any other charge takes the change of the nearest one that was repeated.", "As the Fermi level rises through the gap, the defect's charge goes from 0 to −1. (0/−1) is shallow: no deeper state of its hole was found, and a hydrogen-like model with a calculated band mass of 1.1 free-electron masses binds it by roughly 0.14 eV. No positive state was found to be stable in the gap (though the crossing (+1/−1) lies only 0.29 eV inside the valence band).", "Counting from the valence-band top, the study from r²SCAN's energies, in the same gap, has (0/−1) shallow, about 0.14 eV from the valence-band top by a hydrogen-like model.", "At a charge of −1, it has 4 P at 2.49 Å, where In had 4 P at 2.52 Å.", "At a charge of +1 it can rearrange, but the best such structure that was found misses being stable by 0.72 eV where it comes nearest: it has 4 P at 2.40 to 2.52 Å, where In had 4 P at 2.52 Å, and lies 0.4 Å off the site, and 2 P atoms have moved 0.9 to 1.0 Å off their sites, and two P have formed a bond of 2.33 Å.", "The defect's own relaxation in HSE06 gained 0.01 eV at +1, 0.03 eV at 0 and 0.01 eV at −1.", "A shallow level's depth isn't the hybrid's own, since the model takes the mass and permittivity that the study in r²SCAN used. HSE06 often makes so wide a gap too narrow, by a few tenths of an eV or, in the widest, by over 2 eV, so levels may lie further from one edge or both than is given, and one just inside the true gap may be missed.", "Only the nearest neighbours are listed, so longer bonds may be left out."], "on DD-RSH-CAM": ["Our DFT code then relaxed the perfect cell and three of the defect's structures in DD-RSH-CAM, on the same lattice. The perfect cell's atoms hardly moved. The valence-band top and the gap of 2.55 eV are DD-RSH-CAM's by our DFT code for the crystal's own cell, whose atoms were relaxed likewise, but on a k-mesh and with its symmetry kept. That hardly changed the gap. DD-RSH-CAM's share of exact exchange falls from 100% at short range to 13% at long range, which is the inverse of the crystal's electronic permittivity, and is half way between at 0.4 Å.", "At each structure's end our DFT code searched for a lower electronic state, with the net spin free. The atoms were held in that search, so it can miss a state that is lower only once they have moved. For the states that count it found none more than 0.03 eV lower.", "With r²SCAN, VASP also relaxed the states that are stable or nearly so in a larger supercell, of 96 atoms whose images lie 13.7 Å apart, and corrected them likewise. That changed their energies by 0.00 eV at −1. DD-RSH-CAM wasn't run in that cell, and its energies at those charges are given the same changes. Any other charge takes the change of the nearest one that was repeated.", "Its levels in DD-RSH-CAM aren't settled, since at a charge of 0 a carrier has a wide orbital, which in so small a cell gains up to 0.2 eV too much by exchange with itself.", "Counting from the valence-band top, the study from r²SCAN's energies, in HSE06's gap of 2.4 eV, has (0/−1) shallow, about 0.14 eV from the valence-band top by a hydrogen-like model.", "These further numbers aren't settled. By DD-RSH-CAM's own states, at +1, 0 and −1, (0/−1) lies 0.15 eV above the valence-band top. The energy of so spread a hole depends on the cell. At its one k-point, the perfect crystal's highest filled level lies 0.45 eV below the valence-band top, and the hole gains up to 0.23 eV by exchange with itself."]}, "run_times": ["HSE06 single point, with a search for lower states, in our DFT code (48 atoms): 54 s on 8 vCPUs (AMD EPYC).", "HSE06 relaxation, with a search for lower states, in our DFT code, 4 runs (48 atoms): 34 to 294 s each on 8 vCPUs (AMD EPYC, Intel Xeon).", "HSE06 band edges of the host in our DFT code, 2 runs (8 atoms): 5 to 9 s each on 16 vCPUs (AMD EPYC).", "HSE06 relaxation of the host's own cell in our DFT code (8 atoms): 13 s on 8 vCPUs (AMD EPYC).", "DD-RSH-CAM single point, with a search for lower states, in our DFT code (48 atoms): 67 s on 8 vCPUs (AMD EPYC).", "DD-RSH-CAM relaxation, with a search for lower states, in our DFT code, 4 runs (48 atoms): 33 to 390 s each on 8 vCPUs (AMD EPYC, Intel Xeon).", "DD-RSH-CAM band edges of the host in our DFT code, 2 runs (8 atoms): 6 to 10 s each on 16 vCPUs (AMD EPYC).", "DD-RSH-CAM relaxation of the host's own cell in our DFT code (8 atoms): 36 s on 8 vCPUs (Intel Xeon).", "HSE06 single point of a reference in our DFT code, 2 runs (1 to 2 atoms): 15 to 17 s each on 8 vCPUs (AMD EPYC).", "r²SCAN single point, with a search for lower states, in our DFT code, 2 runs (48 atoms): 22 to 23 s each on 8 vCPUs (AMD EPYC).", "r²SCAN single point of a reference in our DFT code, 2 runs (1 to 2 atoms): 4 to 6 s each on 8 vCPUs (AMD EPYC, Intel Xeon)."]}